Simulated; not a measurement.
{"material": "amorphous SiO₂/largely crystalline HfO₂ with an oxide layer of 50% Sc and 50% Tc", "family": "dipole layers between amorphous silica and largely crystalline hafnia", "design": {"dopant": "Sc", "codopant": "Tc", "share": 50}, "added_cations_1e14_per_cm2": {"Sc": 3.63, "Tc": 3.63}, "method": "Learned potentials made this structure. NEP89 quenched the two films, and PET-MAD relaxed them, and then, with every mass set to 25 u, melted the middle of the stack at 5000 K, held it at 3200 K for 4.5 ps, cooled it to 1400 K in 9 ps and then to 100 K, and relaxed it. r²SCAN at 500 eV (PAW, Γ point, dipole correction) then relaxed it for up to 12 steps, towards 0.12 eV/Å. Atoms tagged 0 stayed where the potentials put them, and those tagged 2 moved as one body. The undoped stacks' and crystalline oxides' values were calculated beforehand in the DFT code, with the same PAW files. A threshold shift is the vacuum step of a blank, which is the same stack with a layer of HfO₂, less this stack's. In trials with Tc alone, no chain of bonds joined the silica to the hafnia in 8 of 11 cells. The shift of such a cell is that of two separate faces with the oxide between them, and not of a bonded gate stack.", "check_against_measurements": "This method missed its check: for six elements, differences between mean shifts were 0.32 V off, where 0.25 was allowed and predicting no change gives 0.44. That supports a large change's direction, and not its size. The other quantities are unchecked. Measured with Sc alone, in other stacks: −0.05 V for a whole film of its oxide, with fixed charge taken out (Adachi et al., ECS Transactions 11(4), 157, 2007). No measured shift was compared for Tc.", "limits": "There is no silicon channel, gate metal or fixed charge, and the layer was put at the interface by hand. The potentials have no explicit long-range electrostatics. PET-MAD's energies favour large dipoles more than r²SCAN's do, so it probably exaggerates differences between layers. The slab's free faces can set its gap. The melt's height is fixed by an assumed volume for each oxide, which the added thickness mostly repeats.", "note": "This is one small glass. Its step scatters from glass to glass by 0.6 to 1.2 V, depending on the layer, so only the mean of many is a prediction. A state's shares are as the DFT code divides it among the atoms, and another division would give other shares.", "zero_of_the_shifts": "The blank only adds HfO₂ to HfO₂, which should shift nothing, yet its vacuum step lies 0.26 ± 0.05 V from that of the stack with no layer, for an unknown cause. So the zero of these shifts is unsure by about that much, and those from the blank were mostly more negative than the measured ones. This layer's mean shift is negative from the blank and positive from the stack with no layer, so the calculation doesn't show which way it moves a threshold.", "threshold_shift_of_all_cells_V": {"mean": -0.241, "standard_error": 0.084, "cells": 105, "mean_from_the_stack_with_no_layer": 0.039}, "left_out_of_the_mean_because": "the gap was under 0.2 eV", "r2SCAN": {"vacuum_step_hafnia_less_silica_eV": -2.572, "slab_gap_eV": 0.197, "highest_filled_state_shares": {"O": 0.94, "Si": 0.0, "Hf": 0.01, "Sc": 0.03, "Tc": 0.01}, "lowest_empty_state_shares": {"O": 0.46, "Si": 0.0, "Hf": 0.04, "Sc": 0.0, "Tc": 0.51}, "threshold_shift_V": 0.928, "largest_force_left_eV_per_angstrom": 0.211, "dopants": {"Sc": {"effective_coordination_number": 4.78, "oxygen_bond_angstrom": 2.089, "share_of_its_oxygens_on_Si": 0.12, "share_of_its_oxygens_on_Hf": 0.59}, "Tc": {"effective_coordination_number": 4.15, "oxygen_bond_angstrom": 1.742, "share_of_its_oxygens_on_Si": 0.0, "share_of_its_oxygens_on_Hf": 0.44}}, "Si_O_Si_bridges": 47, "oxygens_on_one_Si": 2, "O_O_bonds": 0}, "structure_from_the_learned_potentials": {"cell_angstrom": [10.5, 10.5, 31.0], "elements": "O O O O O O Si Si Si O O O Si O Si Si Si Si O O O O O Si O O O Si O O Si O O O Si O O O Si O O Si O O O O O Si Si O Si O O O O O Si O O Si O Si O Si Si Si O O Si O O O O Hf Hf O Hf Hf O O Hf O O O Hf O O O O O O O Hf O Hf O O O O O Hf Hf O O O Hf Hf Hf O Hf O Hf O O O Hf O Hf O O O O O Hf O O O O O Hf O O Hf O Hf O O O Hf O O Hf Hf O O O O O Sc O Tc O O O Sc O Tc Tc O O O O O O O Tc Sc O Sc O O O", "tags": "1100110000001101000110000111010110110110110000010000101110000101010101111222211212222121212221212122212221121111211212122121111222121111111122121111111111111111111111111111", "positions_angstrom": [[0.498, 5.334, 12.588], [3.518, 5.22, 10.838], [2.245, 6.961, 6.198], [9.739, 0.756, 5.412], [1.025, 1.137, 11.402], [7.385, 10.225, 10.144], [4.377, 3.445, 6.98], [8.325, 4.834, 6.76], [2.793, 5.748, 7.127], [3.972, 4.904, 6.347], [1.731, 2.239, 9.05], [9.006, 8.667, 5.739], [5.053, 10.45, 12.462], [4.08, 9.178, 12.827], [6.05, 4.673, 8.988], [7.797, 0.248, 11.65], [5.438, 9.182, 6.816], [8.047, 7.608, 6.536], [8.058, 1.578, 7.182], [2.984, 2.79, 11.274], [3.457, 7.785, 10.733], [2.16, 9.079, 7.949], [0.265, 2.458, 6.988], [9.608, 6.411, 8.771], [4.755, 3.789, 8.54], [7.03, 3.849, 9.955], [2.548, 6.984, 13.096], [0.409, 10.154, 11.469], [3.973, 8.956, 6.141], [8.462, 4.269, 12.046], [6.451, 1.424, 7.06], [7.539, 1.879, 11.706], [3.121, 4.431, 13.257], [10.213, 9.863, 7.619], [9.945, 4.776, 11.468], [0.307, 3.561, 10.79], [1.187, 9.284, 5.541], [5.567, 6.099, 9.637], [3.879, 4.012, 11.857], [9.506, 5.06, 7.873], [9.6, 5.923, 10.329], [1.876, 5.552, 13.497], [5.422, 9.258, 8.459], [1.712, 4.614, 7.598], [3.032, 2.526, 6.866], [6.487, 8.022, 6.41], [5.645, 2.652, 6.348], [3.977, 6.467, 9.925], [9.346, 2.083, 6.322], [3.34, 6.514, 8.439], [2.411, 8.58, 6.413], [6.914, 4.845, 7.607], [6.669, 10.106, 12.635], [8.411, 7.38, 8.145], [0.375, 9.517, 10.005], [9.346, 10.306, 11.974], [1.516, 2.47, 10.644], [0.404, 7.352, 8.542], [8.251, 6.157, 5.823], [1.647, 2.975, 7.621], [6.047, 0.08, 6.256], [2.87, 8.29, 12.207], [5.942, 1.275, 8.593], [7.118, 3.434, 11.516], [10.173, 9.781, 5.998], [5.879, 10.436, 9.525], [8.738, 3.546, 5.838], [4.894, 0.142, 10.805], [0.667, 8.96, 8.563], [5.523, 3.75, 12.011], [1.48, 9.18, 12.227], [4.662, 1.192, 13.398], [5.274, 5.176, 18.024], [2.034, 4.447, 24.056], [9.031, 4.441, 24.062], [0.282, 0.306, 23.764], [0.287, 7.03, 25.157], [7.251, 7.936, 21.448], [5.508, 1.59, 21.849], [7.285, 5.556, 23.777], [2.058, 3.05, 18.041], [7.285, 0.307, 23.771], [5.536, 5.887, 25.588], [0.266, 3.027, 23.573], [3.783, 1.778, 25.157], [2.109, 6.919, 21.652], [2.032, 0.638, 25.574], [5.475, 4.197, 21.868], [5.531, 3.075, 25.542], [10.308, 1.094, 20.783], [2.042, 8.33, 25.52], [3.801, 8.28, 23.569], [0.278, 1.779, 25.156], [1.482, 5.483, 15.033], [3.792, 7.033, 25.157], [7.656, 1.24, 20.455], [9.038, 8.328, 25.534], [9.335, 5.3, 18.087], [2.038, 5.891, 25.58], [2.025, 3.077, 25.523], [5.537, 9.692, 24.053], [0.215, 7.876, 21.494], [9.034, 0.632, 25.582], [3.786, 0.307, 23.762], [5.542, 8.329, 25.532], [7.13, 2.898, 21.476], [5.658, 0.195, 20.277], [5.537, 4.442, 24.065], [7.941, 8.441, 17.31], [2.03, 5.478, 20.175], [3.503, 4.027, 19.762], [3.917, 2.828, 21.364], [5.528, 0.632, 25.58], [2.239, 1.665, 21.418], [1.975, 9.391, 21.974], [7.281, 1.779, 25.164], [2.053, 4.216, 21.94], [9.033, 9.692, 24.055], [5.558, 9.423, 21.92], [9.04, 5.885, 25.586], [3.791, 3.028, 23.576], [3.677, 0.255, 16.005], [3.789, 5.554, 23.772], [1.804, 0.069, 20.209], [9.082, 3.86, 21.709], [1.949, 5.411, 17.948], [7.326, 9.382, 20.0], [9.024, 3.076, 25.54], [7.279, 3.025, 23.579], [2.035, 9.696, 24.049], [9.045, 9.398, 21.855], [0.283, 5.553, 23.771], [3.766, 8.123, 21.426], [3.683, 6.771, 19.614], [0.474, 2.871, 21.457], [7.254, 6.654, 19.815], [4.231, 8.158, 16.833], [0.792, 3.733, 19.723], [0.206, 5.231, 16.631], [5.436, 6.942, 21.572], [0.281, 8.278, 23.571], [7.289, 7.032, 25.164], [8.83, 5.426, 19.933], [7.291, 8.277, 23.574], [7.138, 4.088, 19.9], [8.366, 1.939, 15.024], [4.894, 1.958, 19.532], [9.404, 9.764, 15.351], [5.425, 3.063, 17.914], [9.203, 0.047, 18.428], [8.934, 8.255, 15.942], [7.552, 3.295, 17.373], [6.109, 9.573, 15.428], [8.076, 7.417, 14.75], [5.577, 5.529, 20.051], [3.672, 3.149, 16.825], [4.94, 9.752, 16.603], [9.004, 10.408, 20.044], [5.824, 1.701, 16.425], [10.381, 7.312, 16.383], [8.934, 4.578, 15.42], [0.217, 6.349, 20.104], [3.726, 9.731, 20.104], [6.22, 3.771, 14.863], [0.648, 3.294, 16.791], [7.722, 3.346, 15.656], [3.769, 6.282, 17.639], [8.932, 6.811, 21.715], [4.551, 2.209, 15.12], [1.946, 1.171, 18.6], [0.261, 9.206, 19.944], [5.59, 10.155, 18.163]]}, "structure_after_r2SCAN": {"cell_angstrom": [10.5, 10.5, 31.0], "elements": "O O O O O O Si Si Si O O O Si O Si Si Si Si O O O O O Si O O O Si O O Si O O O Si O O O Si O O Si O O O O O Si Si O Si O O O O O Si O O Si O Si O Si Si Si O O Si O O O O Hf Hf O Hf Hf O O Hf O O O Hf O O O O O O O Hf O Hf O O O O O Hf Hf O O O Hf Hf Hf O Hf O Hf O O O Hf O Hf O O O O O Hf O O O O O Hf O O Hf O Hf O O O Hf O O Hf Hf O O O O O Sc O Tc O O O Sc O Tc Tc O O O O O O O Tc Sc O Sc O O O", "tags": "1100110000001101000110000111010110110110110000010000101110000101010101111222211212222121212221212122212221121111211212122121111222121111111122121111111111111111111111111111", "positions_angstrom": [[0.457, 5.286, 12.719], [3.513, 5.208, 10.833], [2.245, 6.961, 6.198], [9.739, 0.756, 5.412], [1.024, 1.147, 11.411], [7.392, 10.205, 10.119], [4.377, 3.445, 6.98], [8.325, 4.834, 6.76], [2.793, 5.748, 7.127], [3.972, 4.904, 6.347], [1.731, 2.239, 9.05], [9.006, 8.667, 5.739], [5.041, 10.376, 12.364], [4.096, 9.102, 12.78], [6.05, 4.673, 8.988], [7.797, 0.238, 11.614], [5.438, 9.182, 6.816], [8.047, 7.608, 6.536], [8.058, 1.578, 7.182], [3.014, 2.763, 11.261], [3.407, 7.763, 10.7], [2.16, 9.079, 7.949], [0.265, 2.458, 6.988], [9.608, 6.411, 8.771], [4.755, 3.789, 8.54], [7.062, 3.85, 9.92], [2.52, 6.967, 13.063], [0.408, 10.163, 11.461], [3.973, 8.956, 6.141], [8.482, 4.244, 12.025], [6.451, 1.424, 7.06], [7.541, 1.866, 11.645], [3.126, 4.396, 13.229], [10.213, 9.863, 7.619], [9.963, 4.77, 11.481], [0.378, 3.596, 10.822], [1.187, 9.284, 5.541], [5.567, 6.089, 9.656], [3.91, 3.99, 11.818], [9.506, 5.06, 7.873], [9.646, 5.924, 10.347], [1.914, 5.53, 13.489], [5.422, 9.258, 8.459], [1.712, 4.614, 7.598], [3.032, 2.526, 6.866], [6.487, 8.022, 6.41], [5.645, 2.652, 6.348], [3.976, 6.454, 9.913], [9.346, 2.083, 6.322], [3.34, 6.514, 8.439], [2.411, 8.58, 6.413], [6.914, 4.845, 7.607], [6.653, 10.112, 12.598], [8.411, 7.38, 8.145], [0.394, 9.526, 10.004], [9.342, 10.301, 11.952], [1.54, 2.464, 10.64], [0.404, 7.352, 8.542], [8.251, 6.157, 5.823], [1.647, 2.975, 7.621], [6.047, 0.08, 6.256], [2.849, 8.274, 12.163], [5.942, 1.275, 8.593], [7.14, 3.42, 11.464], [10.173, 9.781, 5.998], [5.894, 10.425, 9.492], [8.738, 3.546, 5.838], [4.873, 0.079, 10.739], [0.667, 8.96, 8.563], [5.549, 3.746, 11.97], [1.479, 9.185, 12.228], [4.535, 1.138, 13.203], [4.654, 4.961, 17.508], [1.425, 4.117, 23.573], [8.422, 4.11, 23.579], [-0.327, -0.025, 23.281], [-0.322, 6.7, 24.674], [6.656, 7.592, 20.995], [4.918, 1.282, 21.398], [6.676, 5.226, 23.294], [1.407, 2.764, 17.529], [6.676, -0.024, 23.288], [4.928, 5.556, 25.105], [-0.342, 2.697, 23.09], [3.174, 1.447, 24.674], [1.505, 6.61, 21.244], [1.423, 0.307, 25.091], [4.902, 3.88, 21.418], [4.922, 2.745, 25.058], [9.636, 0.779, 20.285], [1.433, 8.0, 25.037], [3.192, 7.949, 23.086], [-0.33, 1.448, 24.673], [1.684, 5.482, 15.099], [3.183, 6.702, 24.673], [7.07, 0.85, 20.022], [8.429, 7.997, 25.051], [8.885, 5.117, 17.641], [1.429, 5.56, 25.097], [1.417, 2.747, 25.04], [4.929, 9.362, 23.569], [-0.39, 7.564, 21.05], [8.425, 0.302, 25.099], [3.178, -0.024, 23.279], [4.933, 7.998, 25.049], [6.516, 2.598, 20.989], [5.033, -0.08, 19.795], [4.928, 4.111, 23.582], [7.557, 8.072, 16.714], [1.473, 5.201, 19.727], [3.044, 3.844, 19.4], [3.328, 2.543, 20.916], [4.92, 0.302, 25.097], [1.62, 1.355, 20.89], [1.262, 9.07, 21.433], [6.672, 1.448, 24.681], [1.43, 3.886, 21.471], [8.424, 9.361, 23.572], [5.039, 9.104, 21.378], [8.431, 5.555, 25.103], [3.182, 2.698, 23.092], [3.12, -0.018, 15.577], [3.18, 5.224, 23.289], [1.221, -0.204, 19.698], [8.47, 3.53, 21.177], [1.317, 5.087, 17.608], [6.954, 8.992, 19.394], [8.416, 2.745, 25.057], [6.67, 2.695, 23.096], [1.427, 9.366, 23.566], [8.429, 9.056, 21.401], [-0.325, 5.223, 23.288], [3.154, 7.783, 20.909], [3.039, 6.53, 19.166], [-0.125, 2.565, 20.975], [6.665, 6.369, 19.341], [3.625, 7.877, 16.374], [0.233, 3.397, 19.246], [-0.292, 5.064, 16.185], [4.828, 6.633, 21.108], [-0.328, 7.948, 23.088], [6.681, 6.702, 24.68], [8.225, 5.132, 19.455], [6.682, 7.946, 23.091], [6.473, 3.767, 19.382], [7.862, 1.768, 14.583], [4.241, 1.655, 19.119], [9.01, 9.591, 14.911], [4.908, 2.848, 17.578], [8.547, -0.024, 17.912], [8.447, 8.045, 15.265], [7.194, 2.908, 17.036], [5.599, 9.322, 15.118], [7.504, 7.443, 14.003], [4.872, 5.283, 19.516], [3.097, 2.968, 16.504], [4.362, 9.47, 16.213], [8.432, 10.045, 19.506], [5.19, 1.367, 16.278], [9.878, 6.97, 15.494], [8.433, 4.438, 15.042], [-0.376, 6.059, 19.69], [3.099, 9.482, 19.682], [5.695, 3.548, 14.796], [0.122, 3.108, 16.176], [7.3, 3.143, 15.342], [3.067, 5.854, 16.848], [8.319, 6.454, 21.271], [4.045, 1.966, 14.879], [1.265, 0.858, 18.079], [-0.491, 8.934, 19.392], [5.007, 9.732, 17.833]]}, "run_times": ["melt and quench of 2 cells with the learned potential PET-MAD, 64 runs (172 atoms): 2,296 to 7,483 s each on 4 vCPUs (AMD EPYC, Intel Xeon).", "r²SCAN relaxation, 128 runs (172 atoms): 174 to 1,281 s each on 16 vCPUs (AMD EPYC, Intel Xeon).", "HSE06 single point, 4 runs (172 atoms): 741 to 2,002 s each on 16 vCPUs (AMD EPYC, Intel Xeon)."]}